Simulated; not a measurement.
{"formula": "Ba2CuPuO6", "space_group": "I4/m", "property": "orbital make-up of the electronic states", "method": {"name": "r²SCAN+U (U = 1 eV on Pu), with Löwdin's projections of the states", "program": "dft", "known_error": "We haven't tested it with a U on an f shell, and without a U another choice of orbitals often changes a share by 10 to 60% of itself, and typically moves a centre by 0.1 eV, or by 0.3 for an early metal's d and 0.7 for a metal's p."}, "notes": ["The DFT code projects the states on free atoms' orbitals, made orthogonal by Löwdin's method, and our own script averages over energy, so counts and shares are approximate.", "A shell's centre is the mean energy of the middle 80% of its filled states, over all its element's atoms, and its marks are the means around their 10% and 90% points. Its count includes its share of the bonds, so a formally empty shell has one too.", "What a shell has below the lowest energy that is counted, as in the 2s bands of N, O and F, is left out, so its count can be short.", "Energies are from the valence-band top, and states are counted down to −12 eV, or −17 for Ba 5p. A shell may have gaps between its marks, so its centre is a mean and needn't be a level. Weight in a distant band can pull a mark far out, and the centre too.", "The U lowers the filled states of the shell that it acts on and raises the empty ones, so these figures depend on its size.", "In reality the 5f states of Pu are much changed by spin–orbit coupling and by correlation, which are left out, so their figures are only a rough guide.", "The shares of the highest filled and the lowest empty state are means over any states that are degenerate with them. Those within 0.3 eV can differ, since a flatter band nearby can outweigh that state.", "The rest of the states lies in shells that aren't named, such as most elements' outer s, or in no orbital, as between the atoms. Most metals' empty p shells aren't projected on, so their neighbours' counts and shares take in part of that weight.", "The empty d shell of Ba is projected on for the shares, and not for the counts.", "The d shells of Ba and Pu are wide enough to take in part of the neighbours' states, so their weight in the filled states can be too high.", "These states are calculated without spin–orbit coupling, which would split Ba 5p.", "The remaining notes are on the crystal's structure and ground state.", "With spin–orbit coupling a gap in r²SCAN+U is usually too narrow, so it needn't be nearer the real one than the gap without.", "r²SCAN+U can choose the wrong magnetic order, or give one to a crystal that really has none."], "caution": "The crystal's structure or ground state is in some doubt; see the notes after the results.", "values": {"filled_shells": {"Ba 5p": {"electrons_per_atom": 5.9, "centre_eV": -11.46, "lower_mark_eV": -11.7, "upper_mark_eV": -10.4}, "Cu 3d": {"electrons_per_atom": 9.2, "centre_eV": -2.24, "lower_mark_eV": -4.4, "upper_mark_eV": -0.6}, "Pu 6d": {"electrons_per_atom": 1.8, "centre_eV": -3.85, "lower_mark_eV": -8.4, "upper_mark_eV": -2.3}, "Pu 5f": {"electrons_per_atom": 4.8, "centre_eV": -2.1, "lower_mark_eV": -3.7, "upper_mark_eV": -0.2}, "O 2p": {"electrons_per_atom": 4.9, "centre_eV": -2.73, "lower_mark_eV": -4.6, "upper_mark_eV": -0.9}}, "shares_within_0.3_eV_of_the_valence_band_top_percent": {"O 2p": 41, "Pu 5f": 39, "Cu 3d": 14, "Ba 5d": 2, "the rest": 4}, "shares_within_0.3_eV_of_the_conduction_band_bottom_percent": {"Pu 5f": 70, "O 2p": 19, "Cu 3d": 6, "Ba 5d": 2, "the rest": 3}, "shares_of_the_highest_filled_state_percent": {"O 2p": 45, "Pu 5f": 30, "Cu 3d": 19, "the rest": 6}, "shares_of_the_lowest_empty_state_percent": {"Pu 5f": 78, "O 2p": 18, "Ba 5d": 2, "the rest": 3}}, "structure": {"cell": {"a": 5.762, "c": 8.757}, "sites": [["Ba", "4d", 0, 0.5, 0.25], ["Cu", "2a", 0, 0, 0], ["Pu", "2b", 0, 0, 0.5], ["O", "4e", 0, 0, 0.2748], ["O", "8h", 0.2341, 0.2461, 0]], "relaxed_in": "r²SCAN+U (U = 1 eV on Pu)", "starting_structure": "a calculated one, made by putting other elements into a structure from the Materials Project or the Crystallography Open Database and relaxing it with the learned potential PET-OMat"}, "ground_state": {"method": "r²SCAN+U", "program": "dft", "energy_above_hull_meV_per_atom": 3, "magnetic_order": "antiferromagnetic"}, "notes_on_the_results": {"notes": ["The highest energy at which Ba 5p holds most of the states is −11.19 eV, and the next band begins 5.55 eV above that.", "The remaining notes are on the crystal's structure and ground state.", "The crystal's structure is within 0.1 Å of space group I4/mmm.", "The ground state's moments on plutonium are the spins alone, without the orbital moments that spin–orbit coupling brings. The real moments on plutonium, and their order, may be quite different, or they may vanish.", "An order of the f orbitals strains the crystal by up to 0.4% and shifts atoms by up to 0.04 Å, which is averaged out in the structure that is given.", "The electrons with a U may settle in several states, and this is the lowest that a search found in this cell.", "The crystal has moments on Cu, which has no U, and in our tests on such compounds the gap in r²SCAN+U was typically a third of HSE06's."]}, "run_times": {"this_property": ["r²SCAN+U single point with density of states, 2 runs (20 atoms, 75 k-points, 700-point k-mesh for the density of states, spin-polarised): 8.9 to 14 min each on 16 vCPUs (Intel Xeon).", "Of these, the runs added for the analysis of the shells (methods run: r²SCAN+U) used 3.8 vCPU-hours.", "Of these, the runs added for the analysis of the band edges (methods run: r²SCAN+U) used 2.4 vCPU-hours.", "A calculation may also rest on runs that weren't added for it."]}}